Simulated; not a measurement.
{"formula": "MgZnSe2", "space_group": "Cm", "property": "point defect", "of": {"defect": "Li on Zn's site", "site": ["Zn", "2a", 0.7483, 0, 0.2495]}, "method": {"name": "DD-RSH-CAM supercell at one k-point, with the atoms held where r²SCAN+rVV10 left them after a search in PBEsol, and corrected for its size", "program": "VASP 6.6.1, with our DFT code for the band gap and the permittivities, and pydefect 0.10.1 for the correction", "known_error": "Four deep acceptors' levels were 0.4 to 1.2 eV deeper than measured."}, "notes": ["The remaining notes are on the crystal's structure and ground state.", "The gap in r²SCAN+rVV10 is typically 20 to 30% too narrow, by our tests."], "caution": "Some of these results are doubtful; see the notes after them.", "structure": {"cell": {"a": 13.558, "b": 4.078, "c": 7.106, "beta": 99.82}, "sites": [["Mg", "2a", 0, 0, 0], ["Mg", "2a", 0.2461, 0, 0.7402], ["Zn", "2a", 0.4944, 0, 0.492], ["Zn", "2a", 0.7483, 0, 0.2495], ["Se", "2a", 0.1913, 0, 0.0683], ["Se", "2a", 0.4371, 0, 0.8005], ["Se", "2a", 0.6781, 0, 0.5452], ["Se", "2a", 0.932, 0, 0.3161]], "relaxed_in": "r²SCAN+rVV10", "starting_structure": "a calculated one from the Alexandria database"}, "values": {"stable_charges": null, "transition_levels": null}, "ground_state": {"method": "r²SCAN+rVV10", "program": "our DFT code", "energy_above_hull_meV_per_atom": 26, "magnetic_order": "none"}, "notes_on_the_results": {"notes": ["Charges from +1 to −1 were calculated, in a supercell of 48 atoms whose images lie 10.8 Å apart. There, at one mean-value k-point, away from Γ, VASP relaxed nine defect structures with PBEsol, and then, with r²SCAN+rVV10, the best at each charge that the defect held. A relaxation stops, often at its first step in the second functional, once it is predicted to gain under 4 meV more in the first or 8 meV in the second, and that gain is counted. One that runs out of steps may have up to 50 meV left. The size correction (after Kumagai and Oba) uses a static permittivity of 7.8 to 8.1 by axis. Of two sites it is on the one that is lowest at a charge of −1, by 0.00 eV in PBEsol. Its other charges were started only there, and on another site its levels may differ.", "VASP then ran DD-RSH-CAM on two of the defect's structures and on the perfect cell, with the atoms held. Those are the states that were stable in r²SCAN or might become so, and the hybrid hasn't tested any other charge. The valence-band top is the perfect cell's highest level, moved by r²SCAN's step from its k-point to the true top, and the gap of 3.8 eV is DD-RSH-CAM's by our DFT code. DD-RSH-CAM's share of exact exchange falls from 100% at short range to 19% at long range, which is the inverse of the crystal's electronic permittivity, and is half way between at 0.4 Å.", "Its levels in DD-RSH-CAM aren't settled, since at a charge of 0 a carrier has a wide orbital, which in so small a cell gains up to 0.3 eV too much by exchange with itself.", "Counting from the valence-band top, the study from r²SCAN+rVV10's energies, in HSE06's gap of 3.0 eV, has (0/−1) at 0.66 eV. That puts (0/−1) 2.33 eV below HSE06's conduction-band bottom. That study's energy at a charge of 0 isn't plain r²SCAN's, whose self-interaction tends to spread a carrier. The trapped hole's energy is taken from its orbital, as calculated in the same structure without that carrier.", "These further numbers aren't settled. By DD-RSH-CAM's own states, at 0 and −1, (0/−1) lies 0.63 eV above the valence-band top. The energy of so spread a hole depends on the cell. At its one k-point, the perfect crystal's highest filled level lies 0.08 eV below the valence-band top, and the hole gains up to 0.33 eV by exchange with itself.", "Another form of this crystal is 2 meV per atom lower, so this one may be unstable to a distortion that this supercell can't hold."]}, "run_times": {"this_property": ["Our DFT code, r²SCAN DFPT permittivity and Born charges with their ground state (8 atoms, 80 k-points, further k-points of its own for the field's response): 27 s on 16 vCPUs (AMD EPYC).", "Our DFT code, RPA@r²SCAN dielectric matrix at one q-point with its ground state (8 atoms, 4 k-points, 807 empty bands, 150 eV screening cutoff): 16 s on 16 vCPUs (AMD EPYC).", "Our DFT code, DD-RSH-CAM single point (8 atoms, 64 k-points): 66 s on 16 vCPUs (AMD EPYC).", "Our DFT code, r²SCAN single point, 2 runs (8 atoms): 10 s (60 k-points) and 20 s (225 k-points) on 4 vCPUs (AMD EPYC).", "Our DFT code, r²SCAN single point with band energies, 3 runs (8 atoms): from 9 s (60 k-points, bands at 5 k-points) to 26 s (96 k-points, bands at 4 k-points) on 4 vCPUs, summing to 60 s.", "Our DFT code, HSE06 single point (8 atoms, 64 k-points): 33 s on 16 vCPUs (AMD EPYC).", "Our DFT code, r²SCAN DFPT Γ-point phonons, permittivity and Born charges with their ground state (8 atoms, 80 k-points, further k-points of its own for the field's response): 43 s on 16 vCPUs (AMD EPYC).", "pydefect, finite-size charge corrections, 15 runs: 2 to 3 s each on 4 vCPUs, summing to 36 s.", "Its runs, timed or not, include those on the perfect crystal, and the semilocal search for the defect's structures."]}}